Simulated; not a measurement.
{"series": "the reactions of one O vacancy (at O73, a vacancy of O) in a stack of amorphous Al₂O₃ on amorphous InGa₃Zn₂O₈, by the reagent", "what_changes": "the reagent", "about": "These values are gathered from the members' own records, and the series may have further members that aren't given here. A pair of members is compared in the methods that have both. The methods disagree on it if two put it in opposite orders, each by more than any stated margin, and it's otherwise too close to tell if one is within that margin. Signs are counted likewise. A percentage is null where the mean size is within the margin. Agreement between methods doesn't show that they're right.", "quantities": [{"quantity": "the barrier from the start, in eV", "methods_and_checks": ["Plane-wave PAW DFT, with waves that fade out about a cutoff of 510 eV and end at 561, the one k-point (¼, ¼, ¼) and 0.01 eV of Gaussian smearing. A learned potential proposed each route, and r²SCAN and HSE06 each relaxed its ends and its elastic band, unless a member's note says otherwise. The other hybrids are single points on HSE06's path, and the other functionals on r²SCAN's. Each member has its own lowest route, so the partner atoms can differ, as well as what the series changes. A route has a start and an end. Each is this route's own local minimum, with the reactants or the products side by side, and their lowest form can lie well under it. Against 10 measured activation energies of H₂'s reaction with dangling bonds and of the H's loss, with zero-point terms, HSE06 was 0.35 eV off on average (16% of their size). That missed our marks, but beat predicting no change between like cases. The others' mean misses were: HISS 0.36 eV (17%), r²SCAN 0.39 eV (18%). At the Si and Ge of a channel, its barriers counted from H₂ in the gas were on average 0.33 eV too low (21%), and its energies to free an H atom 0.48 eV too high (18%). Some of the measured barriers count from H₂ dissolved in the oxide, which could move that first error by 0.1 eV (6%) either way. Those are all in Si, SiGe, SiC or SiO₂, and no other material's, passivant's or step's energy was checked."], "members": [{"member": "H that leaves", "note": "The step is H in the O vacancy → the vacancy + H on a nearby anion, in a cell of charge +1. In HSE06 the path passes a well of at least 0.22 eV, so it is more than one step, and only one of its tops was climbed.", "HSE06": 2.64, "HISS": 2.88, "r²SCAN": 2.69}, {"member": "a proton that strips its H", "note": "The step is H in the O vacancy + H on a nearby anion → the vacancy + H₂, in a cell of charge +2.", "HSE06": 1.11, "HISS": 1.19, "r²SCAN": 1.04}], "agreement": {"margin": 0.05, "all methods": {"on_each_member's_sign": {"agree": 2, "disagree": 0}, "on_each_pair's_order": {"agree": 1, "disagree": 0}}, "HISS against HSE06": {"on_each_member's_sign": {"agree": 2, "disagree": 0}, "on_each_pair's_order": {"agree": 1, "disagree": 0}, "mean_difference": 0.16, "mean_absolute_difference_as_percent_of_the_mean_size": 8.5, "mean_absolute_difference_in_changes_between_members_as_percent_of_their_mean_size": 10.5}, "r²SCAN against HSE06": {"on_each_member's_sign": {"agree": 2, "disagree": 0}, "on_each_pair's_order": {"agree": 1, "disagree": 0}, "mean_difference": -0.01, "mean_absolute_difference_as_percent_of_the_mean_size": 3.2, "mean_absolute_difference_in_changes_between_members_as_percent_of_their_mean_size": 7.8}}}, {"quantity": "the reverse barrier, in eV", "methods_and_checks": ["Plane-wave PAW DFT, with waves that fade out about a cutoff of 510 eV and end at 561, the one k-point (¼, ¼, ¼) and 0.01 eV of Gaussian smearing. A learned potential proposed each route, and r²SCAN and HSE06 each relaxed its ends and its elastic band, unless a member's note says otherwise. The other hybrids are single points on HSE06's path, and the other functionals on r²SCAN's. Each member has its own lowest route, so the partner atoms can differ, as well as what the series changes. A route has a start and an end. Each is this route's own local minimum, with the reactants or the products side by side, and their lowest form can lie well under it. Against 10 measured activation energies of H₂'s reaction with dangling bonds and of the H's loss, with zero-point terms, HSE06 was 0.35 eV off on average (16% of their size). That missed our marks, but beat predicting no change between like cases. The others' mean misses were: HISS 0.36 eV (17%), r²SCAN 0.39 eV (18%). At the Si and Ge of a channel, its barriers counted from H₂ in the gas were on average 0.33 eV too low (21%), and its energies to free an H atom 0.48 eV too high (18%). Some of the measured barriers count from H₂ dissolved in the oxide, which could move that first error by 0.1 eV (6%) either way. Those are all in Si, SiGe, SiC or SiO₂, and no other material's, passivant's or step's energy was checked."], "members": [{"member": "H that leaves", "note": "The step is H in the O vacancy → the vacancy + H on a nearby anion, in a cell of charge +1. In HSE06 the path passes a well of at least 0.22 eV, so it is more than one step, and only one of its tops was climbed.", "HSE06": 0.83, "HISS": 0.89, "r²SCAN": 0.66}, {"member": "a proton that strips its H", "note": "The step is H in the O vacancy + H on a nearby anion → the vacancy + H₂, in a cell of charge +2.", "HSE06": 0.57, "HISS": 0.61, "r²SCAN": 0.58}], "agreement": {"margin": 0.05, "all methods": {"on_each_member's_sign": {"agree": 2, "disagree": 0}, "on_each_pair's_order": {"agree": 1, "disagree": 0}}, "HISS against HSE06": {"on_each_member's_sign": {"agree": 2, "disagree": 0}, "on_each_pair's_order": {"agree": 1, "disagree": 0}, "mean_difference": 0.05, "mean_absolute_difference_as_percent_of_the_mean_size": 7.1, "mean_absolute_difference_in_changes_between_members_as_percent_of_their_mean_size": 7.7}, "r²SCAN against HSE06": {"on_each_member's_sign": {"agree": 2, "disagree": 0}, "on_each_pair's_order": {"agree": 1, "disagree": 0}, "mean_difference": -0.08, "mean_absolute_difference_as_percent_of_the_mean_size": 12.9, "mean_absolute_difference_in_changes_between_members_as_percent_of_their_mean_size": 69.2}}}, {"quantity": "the reaction energy, in eV", "methods_and_checks": ["Plane-wave PAW DFT, with waves that fade out about a cutoff of 510 eV and end at 561, the one k-point (¼, ¼, ¼) and 0.01 eV of Gaussian smearing. A learned potential proposed each route, and r²SCAN and HSE06 each relaxed its ends and its elastic band, unless a member's note says otherwise. The other hybrids are single points on HSE06's path, and the other functionals on r²SCAN's. Each member has its own lowest route, so the partner atoms can differ, as well as what the series changes. A route has a start and an end. Each is this route's own local minimum, with the reactants or the products side by side, and their lowest form can lie well under it. Against 10 measured activation energies of H₂'s reaction with dangling bonds and of the H's loss, with zero-point terms, HSE06 was 0.35 eV off on average (16% of their size). That missed our marks, but beat predicting no change between like cases. The others' mean misses were: HISS 0.36 eV (17%), r²SCAN 0.39 eV (18%). At the Si and Ge of a channel, its barriers counted from H₂ in the gas were on average 0.33 eV too low (21%), and its energies to free an H atom 0.48 eV too high (18%). Some of the measured barriers count from H₂ dissolved in the oxide, which could move that first error by 0.1 eV (6%) either way. Those are all in Si, SiGe, SiC or SiO₂, and no other material's, passivant's or step's energy was checked."], "members": [{"member": "H that leaves", "note": "The step is H in the O vacancy → the vacancy + H on a nearby anion, in a cell of charge +1. In HSE06 the path passes a well of at least 0.22 eV, so it is more than one step, and only one of its tops was climbed.", "HSE06": 1.81, "HISS": 1.99, "r²SCAN": 2.03}, {"member": "a proton that strips its H", "note": "The step is H in the O vacancy + H on a nearby anion → the vacancy + H₂, in a cell of charge +2.", "HSE06": 0.54, "HISS": 0.58, "r²SCAN": 0.45}], "agreement": {"margin": 0.05, "all methods": {"on_each_member's_sign": {"agree": 2, "disagree": 0}, "on_each_pair's_order": {"agree": 1, "disagree": 0}}, "HISS against HSE06": {"on_each_member's_sign": {"agree": 2, "disagree": 0}, "on_each_pair's_order": {"agree": 1, "disagree": 0}, "mean_difference": 0.11, "mean_absolute_difference_as_percent_of_the_mean_size": 9.4, "mean_absolute_difference_in_changes_between_members_as_percent_of_their_mean_size": 11.0}, "r²SCAN against HSE06": {"on_each_member's_sign": {"agree": 2, "disagree": 0}, "on_each_pair's_order": {"agree": 1, "disagree": 0}, "mean_difference": 0.065, "mean_absolute_difference_as_percent_of_the_mean_size": 13.2, "mean_absolute_difference_in_changes_between_members_as_percent_of_their_mean_size": 24.4}}}]}